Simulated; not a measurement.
{"material": "HfZn₂ on 3C-SiC(001)", "family": "contacts to silicon carbide", "design": {"semiconductor": "3C-SiC", "face": "(001)", "contact": "HfZn2"}, "name": "HfZn₂ on 3C-SiC(001)", "semiconductor": "3C-SiC", "semiconductor_face": "(001)", "contact": "HfZn2", "contact_structure": "relaxed from COD 7221109", "contact_space_group": "Fd-3m", "spin": "none, so any magnetic order is left out", "terminating_element": null, "segregated_element": null, "method": "Periodic cells of alternating semiconductor and contact, each with two interfaces and its own orientation of the contact, which takes the strain. The learned potential PET-MAD chose each cell's endings and arrangement. Our DFT code then relaxed all but the semiconductor's middle in r²SCAN (PAW, 480 eV). A barrier joins r²SCAN's Fermi level to the bulk's HSE06 band edges through the electrostatic potential in that middle, with spin–orbit coupling in the valence edge. It and the interface energy are means of the cell's two interfaces. The interface energy is against the bulk semiconductor and the strained contact, whose strain energy is the learned potential's, at the chemical potentials given, which are in the middle of any range that is left free, and against the pure element for any added atoms. That with no reservoir has each cell at the potentials that favour it least, of those that the two crystals allow. A relaxation has settled once its forces are under 0.12 eV/Å and the next step promises under 0.03 eV, or once they are under 0.35 eV/Å and two steps have gained under 0.03 eV.", "check_against_measurements": {"summary": "This method failed its comparison with measurements on such contacts. Against 8 published barriers of cleanly laid or reacted contacts on bare 6H-SiC, it was 0.39 eV off (root mean square), and 0.18 eV too high on average. Seven more, on oxygen-covered 3C-SiC, were 0.71 eV too low. Over all 15, the difference between two contacts was 0.51 eV off, which is worse than the 0.41 eV of predicting none, and had the right sign in only 12 of 23 pairs that differ by 0.2 eV or more. Most compounds, and interface energies, are unchecked. The calculated gaps are 0.11 to 0.14 eV under the measured ones in Hara's thesis (Kyoto University). So these values are this method's, and aren't known to be a real contact's.", "properties": {}}, "notes": ["with one cell, the barrier is that of the arrangement found, and another search could give a different one", "every interface is clean and at 0 K; the search lets the outer 3 to 4 Å of each crystal mix, which for a reactive metal can take up most or all of the contact, as that may be only 11 Å thick", "the search is short and can miss the lowest arrangement, and the barriers have no image lowering or band bending", "the k-mesh is shifted to leave out the zone's centre, so states at a band's very edge aren't sampled; a negative barrier means that the Fermi level lies in the band, and its size is rough", "VASP supplied the band edges' small steps from the k-mesh to the true extrema, and the spin–orbit shift"], "electron_barrier_eV": 0.48, "hole_barrier_eV": 1.74, "hse06_band_gap_eV": 2.22, "interface_energy_J_per_m2": 1.61, "interface_energy_with_no_reservoir_J_per_m2": 1.92, "values_are": "means over the cells", "cells_without_a_result": 0, "barrier_standard_error_eV": 0.27, "barrier_standard_error_is": "from the 0.27 eV by which such a contact's cells usually scatter", "chemical_potentials_against_the_elements_eV": {"Si": -0.36, "C": -0.36, "Hf": -0.38, "Zn": -0.19}, "cells": [{"contact_face": "(100)", "contact_strains_percent": [-5.5, -5.5], "area_angstrom2": 47.4, "formula": "C45Hf14Si48Zn24", "electron_barrier_eV": 0.48, "hole_barrier_eV": 1.74, "interface_energy_J_per_m2": 1.61, "k_mesh": [4, 4, 1], "largest_force_eV_per_angstrom": 0.095, "relaxation_settled": true, "thickest_mixed_layer_angstrom": 0.0, "contact_atoms": 38, "contact_atoms_over_3.6_angstrom_from_the_semiconductors": 22, "structure_from_the_learned_potential": {"lattice_angstrom": [[3.079, 6.157, 0.0], [-6.157, 3.079, 0.0], [1.539, -3.077, 32.967]], "species": ["Zn", "Zn", "Zn", "Zn", "Hf", "Hf", "Zn", "Zn", "Zn", "Zn", "Hf", "Hf", "Si", "Si", "Si", "Si", "C", "C", "C", "C", "C", "Si", "Si", "Si", "Si", "Si", "C", "C", "C", "C", "C", "Si", "Si", "Si", "Si", "Si", "C", "C", "C", "C", "C", "Si", "Si", "Si", "Si", "Si", "C", "C", "C", "C", "C", "Si", "Si", "Si", "Si", "Si", "C", "C", "C", "C", "C", "Si", "Si", "Si", "Si", "Si", "C", "C", "C", "C", "C", "Si", "Si", "Si", "Si", "Si", "C", "C", "C", "C", "C", "Si", "Si", "Si", "Si", "Si", "C", "C", "C", "C", "C", "Si", "Si", "Si", "Si", "Si", "C", "C", "C", "C", "C", "Si", "Si", "Si", "Si", "Hf", "Hf", "Zn", "Zn", "Zn", "Zn", "Hf", "Hf", "Zn", "Zn", "Zn", "Zn", "Hf", "Hf", "Zn", "Zn", "Zn", "Zn", "Hf", "Hf", "Zn", "Zn", "Zn", "Zn", "Hf", "Hf"], "cartesian_positions_angstrom": [[1.933, 6.546, -14.23], [-1.929, 2.701, -14.23], [-2.72, 5.014, -14.228], [-3.432, 7.312, -14.226], [0.744, 2.206, -13.176], [-0.738, 7.042, -13.177], [-1.13, 4.283, -12.5], [1.136, 4.969, -12.499], [-2.711, 8.854, -12.299], [-3.438, 3.472, -12.296], [-3.079, 6.161, -11.433], [-1.538, 1.544, -10.819], [-1.234, 7.757, -10.436], [-4.922, 4.566, -10.432], [1.174, 4.687, -10.177], [-1.185, 4.555, -10.176], [-1.587, 6.193, -9.299], [-4.573, 6.131, -9.299], [-4.618, 3.083, -9.276], [1.526, 6.196, -9.206], [-1.527, 3.045, -9.204], [3.071, 6.151, -8.191], [-3.072, 3.093, -8.19], [-0.008, 6.196, -8.169], [0.008, 3.048, -8.167], [-3.079, 6.162, -8.16], [-0.001, 4.622, -7.092], [-3.08, 7.698, -7.083], [-3.079, 4.624, -7.084], [-3.098, 1.562, -7.077], [0.017, 1.524, -7.077], [-1.54, 1.542, -5.995], [-1.537, 4.618, -5.994], [1.536, 4.623, -5.994], [-1.545, 7.701, -5.984], [-4.613, 4.617, -5.984], [-4.618, 3.08, -4.895], [1.538, 3.082, -4.9], [1.539, 6.16, -4.903], [-1.54, 3.08, -4.903], [-1.539, 6.157, -4.9], [0.0, 6.157, -3.81], [-3.079, 3.079, -3.81], [-3.079, 6.157, -3.81], [0.0, 0.0, -3.81], [0.0, 3.079, -3.81], [-3.079, 1.539, -2.721], [-3.079, 4.618, -2.721], [-3.079, 7.696, -2.721], [0.0, 1.539, -2.721], [0.0, 4.618, -2.721], [1.539, 4.618, -1.633], [-1.539, 1.539, -1.633], [-1.539, 4.618, -1.633], [-1.539, 7.696, -1.633], [-4.618, 4.618, -1.633], [1.539, 6.157, -0.544], [-1.539, 3.079, -0.544], [-1.539, 6.157, -0.544], [-4.618, 3.079, -0.544], [1.539, 3.079, -0.544], [-3.079, 6.157, 0.544], [0.0, 0.0, 0.544], [0.0, 3.079, 0.544], [0.0, 6.157, 0.544], [-3.079, 3.079, 0.544], [-3.079, 7.696, 1.633], [0.0, 1.539, 1.633], [0.0, 4.618, 1.633], [-3.079, 1.539, 1.633], [-3.079, 4.618, 1.633], [-1.539, 4.618, 2.721], [-1.539, 7.696, 2.721], [-4.618, 4.618, 2.721], [1.539, 4.618, 2.721], [-1.539, 1.539, 2.721], [-1.539, 6.157, 3.81], [-4.618, 3.079, 3.81], [1.539, 3.079, 3.81], [1.539, 6.157, 3.81], [-1.539, 3.079, 3.81], [-0.002, 3.071, 4.894], [0.0, 6.155, 4.903], [-3.075, 3.083, 4.894], [-3.076, 6.158, 4.902], [-0.002, -0.004, 4.902], [-0.018, 4.597, 5.986], [-3.061, 1.556, 5.986], [0.004, 1.536, 5.993], [-3.083, 4.618, 5.992], [-3.079, 7.695, 6.001], [1.505, 4.607, 7.077], [-1.505, 7.7, 7.076], [-4.618, 4.615, 7.07], [-1.549, 4.622, 7.097], [-1.528, 1.529, 7.098], [-1.504, 6.165, 8.111], [1.506, 6.141, 8.114], [-1.54, 3.076, 8.182], [-4.589, 3.118, 8.207], [1.51, 3.031, 8.208], [-3.01, 6.511, 9.086], [-3.143, 8.87, 9.089], [-3.023, 2.778, 9.338], [-0.058, 3.376, 9.341], [0.002, 6.158, 9.716], [-4.618, 4.617, 10.344], [-1.928, 4.26, 11.202], [-1.155, 1.906, 11.205], [-2.735, 6.569, 11.411], [2.735, 5.756, 11.414], [0.659, 3.883, 12.086], [-3.737, 2.278, 12.088], [0.393, 1.186, 13.135], [-3.47, 4.977, 13.137], [-1.157, 5.769, 13.145], [1.158, 6.551, 13.148], [-3.078, 7.7, 14.042], [-1.538, 3.082, 14.065], [-0.386, 7.316, 15.004], [1.156, 2.703, 14.996], [0.388, 5.006, 15.002], [-4.232, 3.462, 14.996], [-0.759, 0.776, 15.942], [-2.316, 5.39, 15.942], [-2.697, 2.703, 16.879], [1.925, 4.235, 16.88], [-0.38, 3.465, 16.879], [-1.923, 8.09, 16.882], [-4.616, 4.624, 17.844], [0.002, 6.163, 17.806]]}, "structure_relaxed_in_r2scan": {"lattice_angstrom": [[3.079, 6.157, 0.0], [-6.157, 3.079, 0.0], [1.539, -3.079, 33.102]], "species": ["Zn", "Zn", "Zn", "Zn", "Hf", "Hf", "Zn", "Zn", "Zn", "Zn", "Hf", "Hf", "Si", "Si", "Si", "Si", "C", "C", "C", "C", "C", "Si", "Si", "Si", "Si", "Si", "C", "C", "C", "C", "C", "Si", "Si", "Si", "Si", "Si", "C", "C", "C", "C", "C", "Si", "Si", "Si", "Si", "Si", "C", "C", "C", "C", "C", "Si", "Si", "Si", "Si", "Si", "C", "C", "C", "C", "C", "Si", "Si", "Si", "Si", "Si", "C", "C", "C", "C", "C", "Si", "Si", "Si", "Si", "Si", "C", "C", "C", "C", "C", "Si", "Si", "Si", "Si", "Si", "C", "C", "C", "C", "C", "Si", "Si", "Si", "Si", "Si", "C", "C", "C", "C", "C", "Si", "Si", "Si", "Si", "Hf", "Hf", "Zn", "Zn", "Zn", "Zn", "Hf", "Hf", "Zn", "Zn", "Zn", "Zn", "Hf", "Hf", "Zn", "Zn", "Zn", "Zn", "Hf", "Hf", "Zn", "Zn", "Zn", "Zn", "Hf", "Hf"], "cartesian_positions_angstrom": [[1.938, 6.544, -14.275], [-1.936, 2.699, -14.274], [-2.728, 5.023, -14.234], [-3.427, 7.298, -14.233], [0.727, 2.203, -13.126], [-0.727, 7.039, -13.124], [-1.129, 4.283, -12.512], [1.13, 4.961, -12.511], [-2.721, 8.842, -12.312], [-3.435, 3.479, -12.311], [-3.079, 6.16, -11.387], [-1.539, 1.541, -10.799], [-1.229, 7.74, -10.431], [-4.928, 4.578, -10.432], [1.194, 4.685, -10.187], [-1.196, 4.555, -10.187], [-1.594, 6.19, -9.294], [-4.564, 6.128, -9.294], [-4.618, 3.08, -9.277], [1.525, 6.184, -9.202], [-1.526, 3.055, -9.203], [3.078, 6.142, -8.183], [-3.078, 3.096, -8.183], [-0.009, 6.193, -8.161], [0.008, 3.046, -8.161], [-3.079, 6.158, -8.145], [-0.0, 4.619, -7.088], [-3.08, 7.695, -7.072], [-3.078, 4.621, -7.072], [-3.099, 1.559, -7.074], [0.02, 1.522, -7.075], [-1.539, 1.54, -5.996], [-1.537, 4.615, -5.99], [1.536, 4.622, -5.99], [-1.545, 7.701, -5.98], [-4.613, 4.615, -5.98], [-4.618, 3.079, -4.892], [1.538, 3.081, -4.899], [1.539, 6.16, -4.902], [-1.539, 3.077, -4.902], [-1.538, 6.156, -4.899], [0.0, 6.157, -3.81], [-3.079, 3.079, -3.81], [-3.079, 6.157, -3.81], [0.0, 0.0, -3.81], [0.0, 3.079, -3.81], [-3.079, 1.539, -2.721], [-3.079, 4.618, -2.721], [-3.079, 7.696, -2.721], [0.0, 1.539, -2.721], [0.0, 4.618, -2.721], [1.539, 4.618, -1.633], [-1.539, 1.539, -1.633], [-1.539, 4.618, -1.633], [-1.539, 7.696, -1.633], [-4.618, 4.618, -1.633], [1.539, 6.157, -0.544], [-1.539, 3.079, -0.544], [-1.539, 6.157, -0.544], [-4.618, 3.079, -0.544], [1.539, 3.079, -0.544], [-3.079, 6.157, 0.544], [0.0, 0.0, 0.544], [0.0, 3.079, 0.544], [0.0, 6.157, 0.544], [-3.079, 3.079, 0.544], [-3.079, 7.696, 1.633], [0.0, 1.539, 1.633], [0.0, 4.618, 1.633], [-3.079, 1.539, 1.633], [-3.079, 4.618, 1.633], [-1.539, 4.618, 2.721], [-1.539, 7.696, 2.721], [-4.618, 4.618, 2.721], [1.539, 4.618, 2.721], [-1.539, 1.539, 2.721], [-1.539, 6.157, 3.81], [-4.618, 3.079, 3.81], [1.539, 3.079, 3.81], [1.539, 6.157, 3.81], [-1.539, 3.079, 3.81], [-0.003, 3.074, 4.892], [0.0, 6.157, 4.903], [-3.075, 3.083, 4.892], [-3.076, 6.159, 4.899], [-0.002, -0.003, 4.899], [-0.017, 4.599, 5.982], [-3.06, 1.558, 5.983], [0.003, 1.537, 5.98], [-3.081, 4.619, 5.981], [-3.078, 7.696, 5.996], [1.505, 4.61, 7.068], [-1.504, 7.703, 7.068], [-4.618, 4.617, 7.052], [-1.555, 4.618, 7.09], [-1.522, 1.538, 7.09], [-1.513, 6.17, 8.108], [1.515, 6.143, 8.108], [-1.539, 3.078, 8.181], [-4.586, 3.132, 8.198], [1.509, 3.024, 8.199], [-3.012, 6.502, 9.09], [-3.143, 8.891, 9.09], [-3.035, 2.768, 9.337], [-0.042, 3.39, 9.336], [0.002, 6.158, 9.706], [-4.617, 4.619, 10.286], [-1.939, 4.26, 11.208], [-1.14, 1.902, 11.21], [-2.736, 6.57, 11.409], [2.736, 5.75, 11.41], [0.668, 3.902, 12.02], [-3.746, 2.26, 12.02], [0.403, 1.191, 13.124], [-3.48, 4.972, 13.124], [-1.156, 5.764, 13.165], [1.158, 6.556, 13.166], [-3.078, 7.7, 14.031], [-1.539, 3.082, 14.049], [-0.393, 7.313, 15.04], [1.161, 2.699, 15.039], [0.394, 5.007, 15.039], [-4.238, 3.463, 15.038], [-0.748, 0.78, 15.991], [-2.329, 5.383, 15.99], [-2.691, 2.705, 16.931], [1.922, 4.233, 16.955], [-0.385, 3.46, 16.931], [-1.92, 8.088, 16.956], [-4.617, 4.622, 17.967], [0.001, 6.16, 17.926]]}}], "notes_on_the_results": {"notes": ["the search could add or remove atoms at the chemical potentials given, as if from a reservoir, and the interface energy includes what that gained; had the two crystals been their only source, with pure elements left over, the same cells would give 1.92 J/m², or less if those elements reacted in turn"]}, "run_times": ["structure search with the learned potential PET-MAD (131 atoms): 625 s on 16 vCPUs (AMD EPYC).", "r²SCAN relaxation in our DFT code (131 atoms): 75 s on 16 vCPUs (Intel Xeon).", "r²SCAN single point in our DFT code (131 atoms): 419 s on 16 vCPUs (Intel Xeon)."]}